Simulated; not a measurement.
{"formula": "Y4Co3Ge8", "space_group": "Pmm2", "property": "relaxed structure and formation energy", "method": {"name": "r²SCAN", "program": "dft", "known_error": "On alloys and other crystals with few anions or none in our tests, it missed measured formation enthalpies by 0.05 eV per atom and volumes by 1.5% on average. Its competing phases and elements may have used any of our builds. Put on one zero, their energies agreed within 0.13 meV per atom in nine of ten, but about one magnetic run in fifty ended in another state."}, "notes": ["The hull is built from a list of measured and predicted phases of these elements, in the same method. Most of those were relaxed by a learned potential and then loosely by DFT, which in a few left the potential's cell as it was.", "In our tests the cohesive energies of 22 transition metals missed by 0.4 eV per atom on average, and a compound carries its elements' errors in proportion.", "The states at the Fermi level are averaged over about 0.1 eV.", "A label such as Y1 counts that element's sites, in the structure's order.", "The formation energy is relative to hcp Y (ferromagnetic in r²SCAN, unlike the real metal; the moments lower that metal by about 40 meV per Y atom), ferromagnetic fcc Co (lower in r²SCAN than its usual form) and diamond Ge.", "Our list of phases has no other structure of this formula, so none was compared.", "r²SCAN puts the magnetic metals Cr, Fe and Co too low in energy beside many of their compounds, so one that has been made can seem unstable, most of all where that element is among its competing phases. In our tests, the formation energies of CoSb, Co₂P, Zr₂Co, HfCo₂, FeGe, FeSi and Cr₃Si lay about 0.1 to 0.2 eV per atom above measured ones, but those of Pt's alloys with Cr or Fe (CrPt₃, FePt, FePt₃ and Fe₃Pt) lay about as far below."], "structure": {"cell": {"a": 4.085, "b": 4.137, "c": 16.211}, "sites": [["Y", "1a", 0, 0, 0], ["Y", "1b", 0, 0.5, 0.4975], ["Y", "1c", 0.5, 0, 0.7842], ["Y", "1d", 0.5, 0.5, 0.2816], ["Co", "1a", 0, 0, 0.1996], ["Co", "1b", 0, 0.5, 0.7112], ["Co", "1c", 0.5, 0, 0.5704], ["Ge", "1a", 0, 0, 0.3393], ["Ge", "1a", 0, 0, 0.6413], ["Ge", "1b", 0, 0.5, 0.1335], ["Ge", "1b", 0, 0.5, 0.8501], ["Ge", "1c", 0.5, 0, 0.1344], ["Ge", "1c", 0.5, 0, 0.4319], ["Ge", "1d", 0.5, 0.5, 0.6408], ["Ge", "1d", 0.5, 0.5, 0.9485]], "relaxed_in": "r²SCAN", "before_relaxation": {"source": "a guess, made by putting other elements into another crystal's structure, and relaxing or resizing it with learned potentials", "space_group": "Pmm2", "cell": {"a": 4.098, "b": 4.149, "c": 16.215}, "sites": [["Y", "1a", 0, 0, 0], ["Y", "1b", 0, 0.5, 0.4984], ["Y", "1c", 0.5, 0, 0.7849], ["Y", "1d", 0.5, 0.5, 0.2833], ["Co", "1a", 0, 0, 0.2013], ["Co", "1b", 0, 0.5, 0.7096], ["Co", "1c", 0.5, 0, 0.5714], ["Ge", "1a", 0, 0, 0.341], ["Ge", "1a", 0, 0, 0.6412], ["Ge", "1b", 0, 0.5, 0.1339], ["Ge", "1b", 0, 0.5, 0.8487], ["Ge", "1c", 0.5, 0, 0.1352], ["Ge", "1c", 0.5, 0, 0.4335], ["Ge", "1d", 0.5, 0.5, 0.6408], ["Ge", "1d", 0.5, 0.5, 0.946]]}}, "values": {"formation_energy_eV_per_atom": -0.629, "energy_above_hull_meV_per_atom": 12, "cohesive_energy_eV_per_atom": 4.74, "band_gap_eV": 0.0, "states_at_fermi_level_per_eV_per_atom": 0.48, "unenhanced_sommerfeld_coefficient_mJ_per_K2_per_mol_of_atoms": 1.12, "density_g_per_cm3": 6.75, "volume_Å3_per_atom": 18.26, "magnetic_order": "none", "dimensions_of_bonding": 3, "is_polar": true, "nearest_neighbours_Å": {"Co–Ge": 2.24, "Ge–Ge": 2.53, "Y–Ge": 2.99}, "neighbours": {"Y1": "10 Ge (4 at 2.99, 4 at 3.02 and 2 at 3.19 Å) and 1 Co at 3.24 Å", "Y2 and Y3": "10 Ge at 3.09 to 3.37 Å and 4 Co at 3.14 Å", "Y4": "10 Ge at 3.05 to 3.20 Å and 4 Co at 3.20 Å", "Co1": "5 Ge (1 at 2.27, 2 at 2.30 and 2 at 2.33 Å) and 5 Y (4 at 3.20 and 1 at 3.24 Å)", "Co2 and Co3": "5 Ge at 2.24 to 2.36 Å and 4 Y at 3.14 Å", "Ge1, Ge4 and Ge6": "1 Co at 2.24 to 2.27 Å, 2 Ge at 2.53 to 2.59 Å and 6 Y at 3.05 to 3.29 Å", "Ge2 and Ge7": "4 Co at 2.34 to 2.36 Å, 4 Ge at 2.91 Å and 4 Y at 3.09 to 3.12 Å", "Ge3 and Ge5": "2 Co at 2.30 to 2.33 Å (125° apart), 4 Ge at 2.91 Å and 4 Y at 2.99 to 3.16 Å", "Ge8": "2 Ge at 2.59 Å (104° apart) and 6 Y (4 at 3.02 and 2 at 3.37 Å)"}, "shortest_distances_of_other_pairs_Å": {"Co–Co": 3.7}, "lowest_mixture_of_other_formulas": [{"formula": "Y3CoGe6", "space_group": "Cmcm", "share_of_atoms": 0.667, "formation_energy_eV_per_atom": -0.683, "structure_is_from": "our own calculations"}, {"formula": "YCo2Ge2", "space_group": "I4/mmm", "share_of_atoms": 0.333, "formation_energy_eV_per_atom": -0.557, "structure_is_from": "the Materials Project"}], "energy_above_that_mixture_meV_per_atom": 12}, "notes_on_the_results": {"notes": ["DFT reaches this structure both by itself and after a learned potential has taken the relaxation's first steps. No distortion of lower symmetry was looked for, except any that an order of spins or orbitals brings, so the crystal may be unstable against one.", "The relaxed crystal is itself among the listed phases, one built by analogy with a form of Nd₄Co₃Ge₈.", "No lower state came from starting with parallel or opposed spins."]}, "run_times": {"relaxation_and_ground_state": ["The learned potential PET-OMat, first guess at the structure, which DFT may not use (15 atoms): 9 s on 4 vCPUs (AMD EPYC).", "r²SCAN single point, 4 runs (15 atoms): from 33 s (140 k-points, light settings) to 55 s (32 k-points, spin-polarised) on 4 vCPUs (AMD EPYC), summing to 2.8 min.", "r²SCAN single point, 14 runs: from 17 s (15 atoms, 140 k-points, spin-polarised, light settings) to 85 s (30 atoms, 72 k-points, spin-polarised, light settings) on 16 vCPUs (AMD EPYC), summing to 11 min.", "r²SCAN relaxation (15 atoms, 160 k-points, 6 steps): 24 s on 16 vCPUs (AMD EPYC).", "r²SCAN relaxation (15 atoms, 50 k-points, 4 steps): 32 s on 4 vCPUs (AMD EPYC).", "r²SCAN single point with band energies (15 atoms, 160 k-points, bands at 186 k-points): 32 s on 16 vCPUs (AMD EPYC).", "Together these used 3.5 vCPU-hours."]}}